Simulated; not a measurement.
{"formula": "C3H7N11O2", "space_group": "Cc", "property": "orbital make-up of the electronic states", "method": {"name": "r²SCAN+rVV10, with Löwdin's projections of the states", "program": "our DFT code", "known_error": "In our tests on 61 crystals, our DFT code and VASP agreed within 0.05 eV on a centre and 1 point on a share nine times in ten, but another choice of orbitals often changes a share by 10 to 60% of itself, and typically moves a centre by 0.1 eV, or by 0.3 for an early metal's d and 0.7 for a metal's p."}, "notes": ["Our DFT code projects the states on free atoms' orbitals, made orthogonal by Löwdin's method, and our own script averages over energy, so counts and shares are approximate.", "A shell's centre is the mean energy of the middle 80% of its filled states, over all its element's atoms, and its marks are the means around their 10% and 90% points. Its count includes its share of the bonds, so a formally empty shell has one too.", "Energies are from the valence-band top, and states are counted down to −12 eV. A shell may have gaps between its marks, so its centre is a mean and needn't be a level. Weight in a distant band can pull a mark far out, and the centre too.", "The shares of the highest filled and the lowest empty state are means over any states that are degenerate with them. Those within 0.3 eV can differ, since a flatter band nearby can outweigh that state.", "The rest of the states lies in shells that aren't named, such as most elements' outer s, or in no orbital, as between the atoms."], "caution": "Some of these results are doubtful; see the notes after them.", "structure": {"cell": {"a": 14.128, "b": 3.52, "c": 17.716, "beta": 108.57}, "sites": [["C", "4a", 0, 0.0058, 0], ["C", "4a", 0.1926, 0.0602, 0.533], ["C", "4a", 0.2285, 0.2157, 0.149], ["H", "4a", 0.03, 0.0146, 0.7469], ["H", "4a", 0.0672, 0.3582, 0.693], ["H", "4a", 0.1126, 0.5068, 0.825], ["H", "4a", 0.3619, 0.4219, 0.9204], ["H", "4a", 0.3661, 0.3338, 0.5086], ["H", "4a", 0.4445, 0.1669, 0.19], ["H", "4a", 0.4931, 0.0254, 0.8197], ["O", "4a", 0.253, 0.3308, 0.8246], ["O", "4a", 0.3663, 0.394, 0.2842], ["N", "4a", 0.0194, 0.2976, 0.7247], ["N", "4a", 0.042, 0.432, 0.289], ["N", "4a", 0.0405, 0.1823, 0.4467], ["N", "4a", 0.0518, 0.1555, 0.0702], ["N", "4a", 0.1356, 0.2102, 0.4637], ["N", "4a", 0.1512, 0.1111, 0.0841], ["N", "4a", 0.205, 0.4058, 0.2068], ["N", "4a", 0.2783, 0.4875, 0.273], ["N", "4a", 0.2914, 0.0656, 0.5644], ["N", "4a", 0.314, 0.1036, 0.136], ["N", "4a", 0.4017, 0.477, 0.4752]], "relaxed_in": "r²SCAN+rVV10", "starting_structure": "a measured one from the Crystallography Open Database"}, "values": {"filled_shells": {"C 2p": {"electrons_per_atom": 1.8, "centre_eV": -6.42, "lower_mark_eV": -10.3, "upper_mark_eV": -1.6}, "H 1s": {"electrons_per_atom": 0.4, "centre_eV": -7.53, "lower_mark_eV": -9.5, "upper_mark_eV": -4.8}, "O 2p": {"electrons_per_atom": 4.5, "centre_eV": -3.46, "lower_mark_eV": -8.5, "upper_mark_eV": -0.9}, "N 2p": {"electrons_per_atom": 3.2, "centre_eV": -5.33, "lower_mark_eV": -9.5, "upper_mark_eV": -1.0}}, "shares_within_0.3_eV_of_the_valence_band_top_percent": {"N 2p": 79, "O 2p": 11, "C 2p": 9, "the rest": 2}, "shares_within_0.3_eV_of_the_conduction_band_bottom_percent": {"N 2p": 94, "C 2p": 2, "O 2p": 1, "the rest": 2}, "shares_of_the_highest_filled_state_percent": {"N 2p": 76, "O 2p": 13, "C 2p": 10, "the rest": 2}, "shares_of_the_lowest_empty_state_percent": {"N 2p": 94, "C 2p": 3, "O 2p": 1, "the rest": 2}}, "ground_state": {"method": "r²SCAN+rVV10", "program": "our DFT code", "energy_above_hull_meV_per_atom": 422, "magnetic_order": "none"}, "notes_on_the_results": {"notes": ["What a shell has below the lowest energy that is counted, as in the 2s bands of N, O and F, is left out, so its count can be short. That limit may run through a band here, so the marks and centres of C 2p may depend on it.", "The remaining notes are on the crystal's structure and ground state.", "Its volume ends 5% smaller than in the measured structure from which it began. The calculation leaves out thermal and zero-point expansion.", "In our tests on crystals of molecules, so narrow a gap in r²SCAN+rVV10 was typically 25 to 40% narrower than HSE06's, which may itself be too narrow."]}, "run_times": {"this_property": ["Our DFT code, r²SCAN+rVV10 single point with density of states (46 atoms, 8×8×8 k-mesh, 16×16×16 k-mesh for the density of states): 15 min on 16 vCPUs (AMD EPYC)."]}}